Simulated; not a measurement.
{"formula": "Nb3C2P", "space_group": "P6_3/mmc", "property": "relaxed structure and formation energy", "method": {"name": "r²SCAN", "program": "dft", "known_error": "On alloys and other crystals with few anions or none in our tests, it missed measured formation enthalpies by 0.05 eV per atom and volumes by 1.5% on average. Its competing phases and elements may have used any of our builds. Put on one zero, their energies agreed within 0.13 meV per atom in nine of ten, but about one magnetic run in fifty ended in another state."}, "notes": ["A learned potential took the relaxation's first steps, and DFT finished it. No distortion of lower symmetry was looked for, except any that an order of spins or orbitals brings, so the crystal may be unstable against one.", "The hull is built from a list of measured and predicted phases of these elements, in the same method. Most of those were relaxed by a learned potential and then loosely by DFT, which in a few left the potential's cell as it was.", "In our tests the cohesive energies of 22 transition metals missed by 0.4 eV per atom on average, and a compound carries its elements' errors in proportion.", "The states at the Fermi level are averaged over about 0.1 eV.", "A label such as Nb1 counts that element's sites, in the structure's order.", "The formation energy is relative to bcc Nb, graphite and black P (measured enthalpies usually start from red P or else from white P, which lies higher).", "Our list of phases has no other structure of this formula, so none was compared."], "values": {"formation_energy_eV_per_atom": -0.76, "energy_above_hull_meV_per_atom": 55, "cohesive_energy_eV_per_atom": 7.08, "band_gap_eV": 0.0, "states_at_fermi_level_per_eV_per_atom": 0.5, "unenhanced_sommerfeld_coefficient_mJ_per_K2_per_mol_of_atoms": 1.17, "density_g_per_cm3": 7.24, "volume_Å3_per_atom": 12.75, "magnetic_order": "none", "dimensions_of_bonding": 3, "is_polar": false, "nearest_neighbours_Å": {"Nb–C": 2.23, "Nb–P": 2.55}, "neighbours": {"Nb1": "6 C at 2.26 Å and 12 Nb (6 at 3.13 and 6 at 3.22 Å) [NbC₆ octahedron]", "Nb2": "3 C at 2.23 Å, 3 P at 2.55 Å and 10 Nb (3 at 3.13, 6 at 3.22 and 1 at 3.48 Å) [NbC₃P₃ octahedron, angles 78 to 94°]", "C": "6 Nb (3 at 2.23 and 3 at 2.26 Å)", "P": "6 Nb at 2.55 Å"}, "lowest_mixture_of_other_formulas": [{"formula": "Nb3CP2", "space_group": "P6_3/mmc", "share_of_atoms": 0.5, "formation_energy_eV_per_atom": -0.986, "structure_is_from": "our own calculations"}, {"formula": "Nb6C5", "space_group": "P3_112", "share_of_atoms": 0.458, "formation_energy_eV_per_atom": -0.702, "structure_is_by_analogy": true}, {"formula": "C", "share_of_atoms": 0.042}], "energy_above_that_mixture_meV_per_atom": 55}, "structure": {"cell": {"a": 3.222, "c": 17.014}, "sites": [["Nb", "2a", 0, 0, 0], ["Nb", "4f", "1/3", "2/3", 0.1476], ["C", "4f", "1/3", "2/3", 0.5753], ["P", "2b", 0, 0, 0.25]], "relaxed_in": "r²SCAN", "before_relaxation": {"source": "a calculated one from the Open Quantum Materials Database", "space_group": "P6_3/mmc", "cell": {"a": 3.225, "c": 17.186}, "sites": [["Nb", "2a", 0, 0, 0], ["Nb", "4f", "1/3", "2/3", 0.1475], ["C", "4f", "1/3", "2/3", 0.5753], ["P", "2b", 0, 0, 0.25]]}}, "notes_on_the_results": {"notes": ["Through its 6 C, Nb1 shares edges with 12 Nb, and corners with 6 Nb (Nb–C–Nb 179°). Through its 3 C and 3 P, Nb2 shares a face with 1 Nb, edges with 9 Nb, and corners with 9 Nb (Nb–C/P–Nb 137 to 179°).", "No lower state came from starting with parallel or opposed spins."]}, "run_times": {"relaxation_and_ground_state": ["The learned potential PET-MAD, first guess at the structure, which DFT may not use (12 atoms): 15 s on 4 vCPUs (AMD EPYC).", "r²SCAN single point, 10 runs (12 atoms): from 6 s (242 k-points, light settings) to 15 s (242 k-points, spin-polarised, light settings) on 4 vCPUs (AMD EPYC), summing to 1.7 min.", "r²SCAN single point, 2 runs (24 atoms, 144 k-points, spin-polarised, light settings): 17 to 19 s each on 16 vCPUs (AMD EPYC).", "r²SCAN relaxation, 2 runs (12 atoms): 8 s (675 k-points, 4 steps) and 9 s (432 k-points, 7 steps) on 16 vCPUs (AMD EPYC).", "r²SCAN single point with band energies (12 atoms, 432 k-points, bands at 138 k-points): 10 s on 16 vCPUs (AMD EPYC).", "Together these used 25 vCPU-minutes."]}}